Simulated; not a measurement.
{"step": "Co(iPr-amd)2* → Co(iPr-amd)* + iPr-amd*", "covered_by": "CH3*, 4 in the cell, or 2.6 a nm²", "abbreviations": {"iPr-amd": "N,N'-diisopropylacetamidinate, C8H17N2"}, "face": "CoSi(100)", "about": "Part of a network of reactions for the thermal atomic layer deposition of CoSi on itself. The slab was cut from the crystal at rev-vdW-DF2's lattice (a = 4.419 Å), and is 7.5 Å thick, with its lowest 50% of atoms held and Co and Si outermost. In rev-vdW-DF2 it had the lowest surface energy, by only 1 to 3%, of 29 endings of 6 low-index faces that aren't polar, each in its smallest cell, at chemical potentials midway between those of the film's equilibria with its two neighbouring solids. In rev-vdW-DF2's tests of this slab with Cl, CO and an adatom, a finer k-mesh than the energies' moved an energy of adsorption by up to 0.008 eV (0.5%), a wider cell (where the site was the same) by 0.005 eV (0.3%), and more held layers by 0.01 eV (0.7%), where the percentages are of those energies' mean size. The clean slab has no moment in rev-vdW-DF2, but r²SCAN+rVV10 has a magnetic state that is 20 meV an atom lower, which isn't used.", "method": "Plane-wave PAW DFT in our DFT code. rev-vdW-DF2 made the structures and vibrations, from starts that learned potentials proposed, and r²SCAN+rVV10, optB88-vdW and RPBE are single points on those structures. optB88-vdW is close kin to rev-vdW-DF2, so their agreement shows little. RPBE has no dispersion, so it binds large fragments too weakly, to the slab and to each other. A star marks what is adsorbed. Energies are electronic, with no zero-point energy unless they say so. PET-MAD ran with D3 dispersion. The slab is Co64Si64, with its lowest 64 atoms held, in a cell of 1.56 nm² by 25 Å, with a dipole correction. Its k-mesh is 2×2 shifted for structures and 2×2 shifted for energies, which are extrapolated from a Gaussian smearing of 0.2 eV. Each energy had a search for lower electronic states. rev-vdW-DF2's also tested for a magnet, and the other methods have spin only where it found one. In a bond or a structure the slab's atoms are marked (s) and the layer's (l), and z is from the slab's highest atom under the layer alone. Atoms count as bonded within 1.22 times the sum of their covalent radii plus 0.1 Å, and hollows of different stacking aren't told apart. Wavenumbers are with the slab held still, so by the reduced mass the stretch of a bond to one of its atoms is too low, by up to about half where that atom is much the lighter. The layer is held still too, so the stretch of a heavy atom's bond to one of its light atoms can be several times too low. The layer's copies are spectators, and whatever the equation names is added to them. Every structure has that same count, which stay whole on the slab but are arranged anew, and its energy is taken against the layer alone, as its own search arranged it, which needn't be the lowest way. What is added can squeeze the spectators into the rest of a small cell, which can cost more than on a wide face at this coverage. Only a metal atom that is added, bare or in a complex, may bond to spectators, and not if one of its ligands is their like. Any other bond to one counts as another species, and so as another step. Whether such a layer would form, or last at a process's temperature, isn't tested here. Each reactant and product is at its lowest found, in a cell of its own with the whole layer. But Co(iPr-amd)2* was sought by landing the free molecule, so a lower form may lie behind a barrier. A path may pass through such a form, and the values still count from the given one.", "the_layer_alone_in_rev-vdW-DF2": {"copies_by_their_bonds": {"C to 1 Co and 1 Si; H to 1 Co": 4}}, "search": "The learned potential PET-MAD began 32 scans, tried tops in 96 further arrangements of the spectators, and refined the lowest. Another search began from a low pose of Co(iPr-amd)2* that DFT had relaxed, and DFT also tried pulling that apart. DFT tried only the lowest few paths, and a lower one may exist. Moves between sites, of the spectators too, are taken to be faster than the step.", "known_errors": ["Against 15 barriers of small molecules on Ru, Rh, Ir and NiAl, derived from measurements (three are those of functionals that match molecular beams, one of them RPBE), the mean absolute error was 0.41 eV (46% of the mean size) in rev-vdW-DF2, 0.50 (55%) in r²SCAN+rVV10, 0.35 (39%) in optB88-vdW and 0.16 (18%) in RPBE. On average rev-vdW-DF2 put the 7 from the gas 0.56 eV (77%) too low, the 5 splittings on the surface 0.29 eV (31%) too low and the 3 recombinations 0.28 eV (22%) too high. In rev-vdW-DF2, 29 differences between them of over 0.2 eV (0.87 on average) were 58% off, and 86% had the right sign. So rev-vdW-DF2 missed our pass mark (0.2 eV and 25%, with differences under 50% off and 85% right in sign). RPBE met it. Trends between faces are barely tested. No measured case had a halogen, a precursor or a large ligand, or was on Mo or a silicide.", "In all 26 whole reactions that were checked against tabulated enthalpies (of metal halides, carbonyls and RuO₄), all four methods put the way from the gaseous precursor to the film too far uphill, by a mean 1.6 to 1.9 eV a molecule (47% to 57% of the mean size). Their spread doesn't show this error, and how it's shared among the steps is unknown.", "That check is of clean faces. Among spectators only two values were checked, water's binding among O on Ru and CO's barrier to burning among O on Rh (with 0.44 of a layer, against the measured 0.5), and the mean absolute error was 0.18 eV (20% of the mean size) in rev-vdW-DF2, 0.33 (37%) in r²SCAN+rVV10, 0.18 (21%) in optB88-vdW and 0.27 (30%) in RPBE. These are too few for a pass.", "A lower arrangement may exist. A fragment that is no step's reactant has seldom had such a start.", "Of 161 random states and tops on covered faces, a search twice as long from another seed found one lower by over 0.1 eV for 29 (18%), by 1.12 eV at most, and only a higher one for 25. It found one for 1 of the 2 that had none.", "In 14 random cases with no spin in the narrower cells, VASP's r²SCAN+rVV10 gave the saddles' heights over their two ends within 0.008 eV of this program's on average (1.0% of their mean size), and 0.04 eV at worst."], "outcome": "The top is a saddle that was converged on DFT's forces, with a negative curvature along its mode. DFT relaxations from its two sides gave the structures before and after it. Those could stop at 0.05 eV/Å, so either may be a shelf and no true minimum.", "top_above_the_reactants_eV": {"covered": {"optB88-vdW": 1.08, "RPBE": 0.83}, "clean": {"rev-vdW-DF2": 0.0, "r²SCAN+rVV10": 0.0, "optB88-vdW": 0.0, "RPBE": 0.0}}, "top_above_the_free_molecule_eV": {"covered": {"optB88-vdW": -2.47, "RPBE": 2.11, "signs": "differ, but only by RPBE's"}, "clean": {"rev-vdW-DF2": -4.35, "optB88-vdW": -4.43, "RPBE": -0.25}}, "rise_of_the_top_from_the_clean_face_eV": {"optB88-vdW": 1.96, "RPBE": 2.36, "signs": "agree"}, "entrance": "PET-MAD pressed the molecule through the layer onto the slab and lifted it off in several ways, and DFT relaxed only the highest point of the lowest one or two, with the height of its centre held and springs that keep its bonds from stretching far, which can raise it. A point whose layer then moved by over 0.8 Å is passed over, so the easiest way in may be lower. It lay 2.1 Å from the slab, and at -0.81 eV against the free molecule in rev-vdW-DF2. So no clear barrier over the gas was seen, but the potential may hide one further in. The layer moved by up to 0.3 Å in that relaxation, so a point further in may lie higher.", "rates": {"about": "By transition-state theory, at kT/h over the highest in free energy of the top and the two sides, with no tunnelling, diffusion or count of equivalent paths. Where two fragments meet, a constant is per site, and is to be multiplied by both coverages. The adsorbate's atoms vibrate harmonically on a rigid slab, with imaginary modes and those under 50 cm⁻¹ raised to that, which understates the entropy of what is loosely bound. They leave out the layer's own vibrations and the entropy of its arrangements. The products apart have no energy here, so no rise to them is counted.", "°C": [200, 300, 400], "forward": {"rev-vdW-DF2_zero_point_change_to_the_top_eV": -0.08, "rev-vdW-DF2_prefactor_over_the_top_at_300_°C_per_s": "8.9e+13", "log10_rate_constant_per_s": {"rev-vdW-DF2": [4.1, 5.9, 7.1], "r²SCAN+rVV10": [4.7, 6.4, 7.6], "optB88-vdW": [3.3, 5.2, 6.5], "RPBE": [5.9, 7.4, 8.4], "range": [2.6, 2.2, 1.9], "range_without_RPBE": [1.4, 1.2, 1.1]}}, "from_the_gas": {"about": "Of an ideal gas that is trapped at every collision, and then either leaves or takes this step, on 15 sites a nm². It assumes a free way to where the path begins, which may be a ready hole in the layer, so the real chance may be orders of magnitude lower.", "collisions_per_site_and_s_at_10_Pa": [4400.0, 4000.0, 3700.0], "log10_chance_per_collision_if_the_way_in_is_free": {"rev-vdW-DF2": [0.0, 0.0, 0.0], "optB88-vdW": [0.0, 0.0, 0.0], "RPBE": [-32.2, -28.2, -25.3], "range": [32.2, 28.2, 25.3], "range_without_RPBE": [0.0, 0.0, 0.0]}}}, "in_rev-vdW-DF2": {"apart": {"Co(iPr-amd)2*": "Co to 3 Co and 2 Si; N to 1 Si; N to 1 Co (×2)"}, "along_the_path": {"before": {"eV_against_the_top_on_the_structures_mesh": -0.19, "parting_Co1–N18_Å": 2.14, "bonded": "Co to 1 Co and 2 Si; N to 1 Co (×2)"}, "top": {"eV_against_the_top_on_the_structures_mesh": 0.0, "parting_Co1–N18_Å": 2.49, "bonded": "Co to 2 Co and 2 Si; N to 1 Co (×2); H to 1 Co"}, "after": {"eV_against_the_top_on_the_structures_mesh": -0.86, "parting_Co1–N18_Å": 3.93, "bonded": "Co to 2 Co and 2 Si; N to 1 Co (×2); N to 1 Si; H to 1 Co"}}, "at_the_top": {"bonds_to_the_slab_Å": {"Co1–Si(s)": [2.25, 2.4], "Co1–Co(s)": [2.69, 2.69], "N7–Co(s)": [2.0], "H22–Co(s)": [1.75], "N34–Co(s)": [1.96]}, "own_bonds_Å": {"C2–C6": 1.51, "C6–N7": 1.34, "N7–C8": 1.49, "C8–C10": 1.54, "C8–C14": 1.53, "C6–N18": 1.34, "N18–C19": 1.47, "C19–C21": 1.52, "C21–H22": 1.14, "C19–C25": 1.54, "C29–C33": 1.5, "Co1–N34": 2.18, "C33–N34": 1.41, "N34–C35": 1.5, "C35–C37": 1.53, "C35–C41": 1.53, "Co1–N45": 2.12, "C33–N45": 1.3, "N45–C46": 1.47, "C46–C48": 1.52, "C46–C52": 1.54}, "bader_charge_e": -0.55, "bader_charges_e": {"Co1": 0.42, "C2": -0.0, "C6": 0.98, "N7": -1.09, "C8": 0.33, "C10": -0.01, "C14": 0.02, "N18": -1.12, "C19": 0.36, "C21": -0.02, "C25": 0.02, "C29": 0.01, "C33": 0.97, "N34": -1.02, "C35": 0.33, "C37": 0.01, "C41": 0.0, "N45": -1.14, "C46": 0.35, "C48": 0.02, "C52": 0.02}, "work_function_eV": {"the_layer_alone": 4.27, "with_it": 3.25}, "moment_of_the_cell_μB": 1.76, "wavenumbers_cm-1": "114i 49i 50 61 69 75 85 94 98 108 109 115 122 127 134 140 147 152 166 171 184 188 195 201 208 210 223 229 240 256 258 264 291 293 295 326 341 356 375 388 402 412 417 433 447 458 476 506 521 536 549 550 590 667 687 768 780 789 808 839 859 879 889 899 904 913 914 917 934 939 955 961 981 987 997 1009 1016 1077 1079 1088 1106 1113 1117 1120 1122 1139 1142 1148 1154 1217 1260 1280 1282 1300 1301 1306 1316 1318 1324 1330 1333 1334 1337 1343 1351 1358 1361 1365 1379 1387 1393 1398 1402 1412 1420 1421 1425 1431 1435 1439 1441 1444 1447 1450 1453 1456 1457 1460 1463 1529 1594 2482 2704 2857 2868 2902 2904 2924 2925 2943 2946 2948 2949 2950 2969 2986 2986 2988 2997 3001 3005 3006 3012 3014 3015 3028 3028 3029 3032 3032 3060 3063 3080 3113 3119", "to_the_nearest_spectators_Å": ["H49–H(l) 1.88", "H24–H(l) 2.07", "H51–H(l) 2.18"]}}, "notes": ["Each method takes the free molecule at its own lowest spin, with 1 unpaired electron in rev-vdW-DF2, but 3 in r²SCAN+rVV10 and 3 in RPBE. On the surface they all began from rev-vdW-DF2's spin, so one that favours another may bind it too weakly, by up to several tenths of an eV.", "The clean face's top is no saddle.", "The two faces' tops are bound in unlike ways, so their difference includes a change of path.", "In RPBE the reactant lies above the free molecule at this structure, so barriers and rates from that state mean little there."], "doubts": ["Some of these results are doubtful; see the notes after them."], "notes_on_the_results": {"doubts": ["Co(iPr-amd)2* has a moment, but r²SCAN+rVV10 would make the whole slab a magnet. So that method ran without spin, and its energy includes rev-vdW-DF2's change with spin, of -0.07 eV.", "Co(iPr-amd)2* is 0.15 eV higher in rev-vdW-DF2 in the lowest pose found with no bond past the usual limit.", "Co(iPr-amd)2* on the clean face has a moment, but r²SCAN+rVV10 would make the whole slab a magnet. So that method ran without spin, and its energy includes rev-vdW-DF2's change with spin, of -0.08 eV.", "The top has a moment, but r²SCAN+rVV10 would make the whole slab a magnet. So that method ran without spin, and its energy includes rev-vdW-DF2's change with spin, of -0.28 eV.", "The clean face's top has a moment, but r²SCAN+rVV10 would make the whole slab a magnet. So that method ran without spin, and its energy includes rev-vdW-DF2's change with spin, of -0.08 eV."]}, "run_times": ["a search for a fragment's layers with the learned potential PET-MAD (224 atoms): 8,632 s on 16 vCPUs (AMD EPYC).", "anneals by molecular dynamics, and relaxations with a learned potential, and not DFT (144 atoms): 130 s on one shared H100.", "relaxations with a learned potential, and not DFT (144 atoms): 1 s on one shared H100.", "rev-vdW-DF2 relaxation of a slab in our DFT code, 4 runs (144 atoms): 135 to 319 s each on 16 vCPUs (Intel Xeon).", "rev-vdW-DF2 single point on a slab in our DFT code, with a search for lower electronic states, 4 runs (144 to 199 atoms): 44 to 4,348 s each on 16 vCPUs (AMD EPYC, Intel Xeon).", "a search for a fragment's poses with the learned potential PET-MAD (183 atoms): 3,096 s on 16 vCPUs (AMD EPYC).", "a search for a step's saddles with the learned potential PET-MAD, 3 runs (183 to 199 atoms): 4,605 to 8,229 s each on 16 vCPUs (AMD EPYC, Intel Xeon).", "a search for a fragment's poses among spectators with the learned potential PET-MAD (199 atoms): 4,284 s on 16 vCPUs (Intel Xeon).", "rev-vdW-DF2 search for a saddle and its ends in our DFT code, with the learned potential PET-MAD choosing the steps, 3 runs (199 atoms): 5,083 to 26,083 s each on 16 vCPUs (AMD EPYC, Intel Xeon).", "r²SCAN+rVV10 single point on a slab in our DFT code, with a search for lower electronic states, 2 runs (144 to 199 atoms): 221 to 767 s each on 16 vCPUs (AMD EPYC, Intel Xeon).", "optB88-vdW single point on a slab in our DFT code, with a search for lower electronic states, 2 runs (144 to 199 atoms): 54 to 3,831 s each on 16 vCPUs (AMD EPYC, Intel Xeon).", "RPBE single point on a slab in our DFT code, with a search for lower electronic states, 2 runs (144 to 199 atoms): 34 to 1,466 s each on 16 vCPUs (AMD EPYC, Intel Xeon).", "rev-vdW-DF2 relaxation of a held top in our DFT code, with the learned potential PET-MAD choosing the steps (199 atoms): 3,215 s on 16 vCPUs (Intel Xeon).", "rev-vdW-DF2 force constants of an adsorbate by finite differences in our DFT code, 10 runs (199 atoms): 2,734 to 6,108 s each on 16 vCPUs (Intel Xeon)."]}